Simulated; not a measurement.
{"formula": "CaP2O6", "space_group": "Cc", "property": "piezoelectric response", "method": {"name": "r²SCAN, from the Berry phases and stresses of strained cells, the Born charges and the vibrations at Γ, at 0 K", "program": "dft", "known_error": "In our tests of r²SCAN on three crystals like wurtzite, d₃₃ was 2 to 20% from the measured one, and a soft crystal's coefficients, or those whose electrons' and atoms' parts largely cancel, can be much further off."}, "notes": ["The coefficients are the independent ones of one domain, in Voigt's notation, with x along a and y in the plane of a and b. e is for a held strain, and d for a free crystal. Both change sign in the inverted crystal.", "The remaining notes are on the crystal's structure and ground state.", "The gap in r²SCAN is typically 20 to 30% too narrow, by our tests."], "structure": {"cell": {"a": 9.571, "b": 9.497, "c": 10.398, "beta": 93.37}, "sites": [["Ca", "4a", 0, 0.008, 0], ["Ca", "4a", 0.1739, 0.3197, 0.4835], ["P", "4a", 0.1836, 0.3122, 0.9131], ["P", "4a", 0.3776, 0.0138, 0.5965], ["P", "4a", 0.4126, 0.2676, 0.7495], ["P", "4a", 0.4378, 0.2337, 0.2435], ["O", "4a", 0.0275, 0.1778, 0.3404], ["O", "4a", 0.0656, 0.3578, 0.8064], ["O", "4a", 0.1259, 0.215, 0.0074], ["O", "4a", 0.2446, 0.0808, 0.5447], ["O", "4a", 0.26, 0.4433, 0.9535], ["O", "4a", 0.2839, 0.2179, 0.8285], ["O", "4a", 0.3368, 0.1081, 0.1954], ["O", "4a", 0.3612, 0.3631, 0.6422], ["O", "4a", 0.3682, 0.3155, 0.3442], ["O", "4a", 0.4607, 0.1214, 0.6945], ["O", "4a", 0.4809, 0.0404, 0.0087], ["O", "4a", 0.4937, 0.311, 0.1324]], "relaxed_in": "r²SCAN", "starting_structure": "a measured one from the Crystallography Open Database"}, "values": {"largest_longitudinal_e_C_per_m2": 0.21, "largest_longitudinal_d_pC_per_N": 3.2, "largest_shear_d_pC_per_N": 5.8, "size_of_hydrostatic_d_pC_per_N": 0.3, "largest_longitudinal_g_mV_m_per_N": 60.3, "largest_thickness_coupling_k2_percent": 0.7, "largest_shear_thickness_coupling_k2_percent": 1.7, "largest_clamped_film_e31f_C_per_m2": 0.26, "largest_harvesting_figure_GPa": 1.3, "e_C_per_m2": {"e11": -0.2, "e12": 0.06, "e13": 0.05, "e15": -0.01, "e24": 0.11, "e26": 0.15, "e31": -0.11, "e32": 0.18, "e33": 0.03, "e35": 0.07}, "d_pC_per_N": {"d11": -3.0, "d12": 0.9, "d13": 1.7, "d15": -0.5, "d24": 2.8, "d26": 4.3, "d31": -2.1, "d32": 2.1, "d33": 0.0, "d35": 2.1}, "elastic_constants_GPa": {"C11": 108, "C12": 50.1, "C13": 45.2, "C22": 136, "C23": 47.6, "C33": 84.5, "C44": 38.9, "C55": 39.1, "C66": 35.7, "C15": 6.3, "C25": 2.2, "C35": 13.3, "C46": -0.5}}, "ground_state": {"method": "r²SCAN", "program": "dft", "energy_above_hull_meV_per_atom": 0, "magnetic_order": "none"}, "notes_on_the_results": {"notes": ["The longitudinal e is largest in size along (x, y, z) = (0.99, 0.00, 0.13), at −0.21 C/m². Of that, +0.03 comes from the electrons with the atoms held, and −0.24 from the atoms' shifts.", "A plate's most nearly longitudinal thickness vibration has a coupling k² of up to 0.7%, with the plate's normal along (x, y, z) = (1.00, 0.00, 0.07). Along it, the static permittivity with the cell held is 5.9, and the stiffness against stretching is 110 GPa. A shear thickness vibration's k² is up to 1.7%, with the normal along (x, y, z) = (0.85, 0.42, 0.32). Its motion is along (x, y, z) = (−0.59, 0.54, 0.61), with an e of 0.17 C/m² in size and a stiffness at zero field of 33.7 GPa. The static permittivity along that normal is 5.9.", "In a film that its substrate holds in the plane, the transverse coefficient e₃₁,f, which is the charge on its faces for a stretch in the plane, is up to 0.26 C/m² in size, with the film's normal along (x, y, z) = (0.43, 0.83, 0.35). With that normal, e₃₁,f is −0.26 C/m² for a stretch along (x, y, z) = (0.86, −0.50, 0.12), against −0.07 for one across that. Of the −0.26, +0.04 comes from the electrons with the atoms held, and −0.30 from the atoms' shifts. The harvesting figure e₃₁,f²/ε is up to 1.3 GPa, with the normal along (x, y, z) = (0.43, 0.83, 0.35), where the film's relative permittivity is 6.0.", "In size, the largest longitudinal d is 3.2 pC/N, along (x, y, z) = (0.99, 0.00, 0.15). The largest voltage coefficient g of a plate with electrodes on its faces, which is d over the free crystal's permittivity, both along its normal, is 60.3 mV m/N, along (x, y, z) = (0.99, 0.00, 0.15). The largest shear coefficient of any cut is 5.8 pC/N in size, with the field along (x, y, z) = (0.78, 0.41, 0.47), and the shear in a plane that contains the field. The hydrostatic coefficient, which is the polarisation that an equal pressure on all sides gives, is 0.3 pC/N in size."]}, "run_times": {"this_property": ["r²SCAN DFPT Γ-point phonons, permittivity and Born charges with their ground state (36 atoms, 24 k-points, further k-points of its own for the field's response): 7 s on one H100 GPU.", "r²SCAN single point with Berry-phase polarisation, 9 runs (36 atoms, 48 k-points): 23 to 50 s each on 16 vCPUs (Intel Xeon), summing to 5.1 min.", "Together these used 81 vCPU-minutes and 7 s of an H100."]}}